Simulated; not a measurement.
{"formula": "BeSnAs2", "space_group": "I-42d", "property": "quasiparticle band gap", "method": {"name": "G₀W₀ from r²SCAN, without phonons or spin–orbit coupling, but for the values that name the coupling", "program": "dft", "known_error": "In our tests on 16 semiconductors with heavy atoms, none an oxide, G₀W₀ from r²SCAN missed the measured band gap by 0.2 eV on average without spin–orbit coupling, and by 0.13 with it."}, "notes": ["For the gap with spin–orbit coupling, each band edge is moved as the coupling moves it in r²SCAN.", "The DFT code gives the quasiparticle levels, and our own scripts extrapolate them in plane waves and k-points and interpolate them onto a denser mesh of k-points.", "Coordinates of k are in the reciprocal axes of the conventional cell."], "structure": {"cell": {"a": 5.613, "c": 11.295}, "sites": [["Be", "4a", 0, 0, 0], ["Sn", "4b", 0, 0, 0.5], ["As", "8d", 0.1974, 0.25, 0.125]], "relaxed_in": "r²SCAN", "starting_structure": "a calculated one from the Materials Project"}, "values": {"band_gap_eV": 1.52, "gap_type": "indirect", "valence_top_at": "Γ", "conduction_bottom_at": "near k = (0, 0, 0.68)", "least_direct_gap_eV": 1.74, "least_direct_gap_at": "Γ", "numerical_error_eV": 0.06, "quasiparticle_weight_at_valence_top": 0.78, "quasiparticle_weight_at_conduction_bottom": 0.79, "gap_between_the_same_states_in_r²SCAN_eV": 0.99, "gap_between_the_same_states_with_bare_exchange_eV": 5.7, "band_gap_with_spin_orbit_eV": 1.41, "least_direct_gap_with_spin_orbit_eV": 1.63}, "ground_state": {"method": "r²SCAN", "program": "dft", "energy_above_hull_meV_per_atom": 0, "band_gap_eV": 0.99, "band_gap_with_spin_orbit_eV": 0.88, "magnetic_order": "none"}, "notes_on_the_results": {"notes": ["On 75 k-points, with the screening and the empty bands cut off at 100 eV, G₀W₀'s gap is an unconverged 1.36 eV. Extrapolating the mesh, from 32 and 75 points, changes that by +0.03 eV. Extrapolating the basis, by runs with harder PAW files and cutoffs of up to 260 eV on a coarser mesh, and by a remainder that is fitted to higher cutoffs in small cells, changes it by +0.13 eV. An edge lies between the mesh's points, where the correction is interpolated. The numerical error is about ±0.06 eV, mostly from the basis."]}, "run_times": {"this_property": ["G₀W₀@r²SCAN quasiparticle energies with their ground state, 5 runs (8 atoms): from 16 s (4 k-points, 450 bands, 100 eV screening cutoff) to 91 s (4 k-points, 1,750 bands, 260 eV screening cutoff) on 4 vCPUs (Intel Xeon), summing to 3.8 min.", "G₀W₀@r²SCAN quasiparticle energies with their ground state (8 atoms, 75 k-points, 450 bands, 100 eV screening cutoff): 23 s on 16 vCPUs (Intel Xeon).", "r²SCAN single point with band energies, 2 runs (8 atoms, 75 k-points): 10 s (bands at 15 k-points) and 10 s (bands at 2 k-points) on 4 vCPUs (Intel Xeon).", "r²SCAN+SOC single point with band energies (8 atoms, 75 k-points, with a search for the band edges over many further k-points): 27 s on 4 vCPUs (AMD EPYC 9R45).", "Together these used 25 vCPU-minutes."]}}